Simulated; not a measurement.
{"material": "β-Al₀.₇₅Ga₁.₂₅O₃/β-Al₀.₂₅Ga₁.₇₅O₃ on β-Al₀.₂₅In₀.₂₅Ga₁.₅O₃(010)", "family": "junctions of β-Ga₂O₃'s alloys", "design": {"substrate": "beta-Al0.25In0.25Ga1.5O3", "face": "010", "first": "beta-Al0.75Ga1.25O3", "second": "beta-Al0.25Ga1.75O3"}, "junction": "β-Al₀.₇₅Ga₁.₂₅O₃/β-Al₀.₂₅Ga₁.₇₅O₃ on β-Al₀.₂₅In₀.₂₅Ga₁.₅O₃(010)", "structure": "β-gallia", "substrate": "β-Al₀.₂₅In₀.₂₅Ga₁.₅O₃", "face": "(010)", "method": {"program": "dft", "version": "0.2.0 for most permittivities and relaxations of superlattices", "settings": "PAW at 520 eV. Each layer is relaxed in r²SCAN as a strained bulk crystal. Its band edges are those of a dielectric-dependent hybrid, which is PBE0 with its share of exact exchange set once to the inverse of the layer's electronic permittivity in r²SCAN. r²SCAN adds the shifts from a finer k-mesh and from spin–orbit coupling. The potentials at the atoms of an r²SCAN superlattice line up the two layers, whose middles are held while the interfaces relax, and the barriers are the mean of its two interfaces'."}, "check_against_measurements": {"summary": "The barrier for electrons was compared with 10 measured junctions of β-(Al,Ga)₂O₃ on β-Ga₂O₃ (Bhuiyan et al., 2020, 2021 and 2023; Wakabayashi et al., 2018), each a valence offset from photoemission plus measured gaps, with up to 52% Al, which was rounded to eighths. Its mean error was 0.07 eV in a value and 0.12 eV in a change between two junctions, but nine of the ten come from one laboratory and are uncertain by 0.15 to 0.2 eV, and four are on (100), which isn't offered here since its calculated value depends by up to 0.2 eV on where the alloy's cell is cut. The barrier for holes, on which the type of alignment rests, failed its check, and the face's effect, alloys with In or more Al, other substrates and the gaps are unchecked.", "properties": {"barrier for electrons": {"bar": "met", "least_change_taken_as_resolved": "0.2 eV"}}, "failed": {"barrier for holes": "an error in a change of 0.133 eV, against a bar of 0.06 and 0.125 for predicting no change"}}, "warnings": "An alloy is one small ordered cell, the interfaces are undoped, and the atoms don't vibrate. Whether a layer could be grown, or would relax its strain, separate or take another structure, is untested.", "definitions": "The barrier for electrons is the second layer's conduction edge less the first's, and that for holes is the first's valence edge less the second's. Of the four methods, the last is the result, and the only one that the check against measurements speaks of. The substrate only sets the lattice in the plane. Strain is positive under tension, against a lattice that in an alloy is interpolated linearly between calculated ones.", "barriers_from_the_first_layer_into_the_second_eV": {"r²SCAN": {"electrons": -0.463, "holes": 0.121}, "HSE06": {"electrons": -0.441, "holes": 0.091}, "dielectric-dependent hybrid": {"electrons": -0.505, "holes": -0.023}, "that hybrid with spin–orbit coupling": {"electrons": -0.505, "holes": -0.024}}, "calculated_alignment": "between straddling and staggered, as one barrier is under 0.1 eV", "layers": [{"material": "β-Al₀.₇₅Ga₁.₂₅O₃", "is_an_ordered_model_of_an_alloy": true, "strains_along_the_cell_vectors_in_the_plane_percent": [1.74, 2.43], "principal_strains_in_the_plane_percent": [1.59, 2.82], "strain_along_the_growth_percent": -1.69, "mean_bonds_A": {"Al–O": 1.95, "Ga–O": 2.005, "Ga–O in tetrahedra": 1.857}, "electronic_permittivity_r2scan": 3.49, "share_of_exact_exchange": 0.287, "orbitals_of_the_edges_r2scan": {"valence": {"O 2p": 0.984, "Ga 4p": 0.006}, "conduction": {"O 2s": 0.298, "O 2p": 0.055, "Al 3s": 0.13, "Ga 4s": 0.494, "Ga 4p": 0.021}}, "gap_eV": {"r²SCAN": 3.389, "HSE06": 4.533, "dielectric-dependent hybrid": 5.646, "that hybrid with spin–orbit coupling": 5.647}, "structure_before_relaxing_A": {"symbols": ["O", "O", "O", "O", "O", "O", "O", "O", "O", "O", "O", "O", "Al", "Al", "Al", "Ga", "Ga", "Ga", "Ga", "Ga"], "cell": [[5.838, 0.0, 0.0], [-2.859369, 12.045265, 0.0], [0.0, 0.0, 2.952113]], "positions": [[0.170384, 1.987469, 0.0], [2.792123, 2.083831, 0.0], [0.082119, 5.974451, 0.0], [2.896512, 6.070814, 0.0], [0.186507, 9.961434, 0.0], [2.808247, 10.057796, 0.0], [4.326197, 0.048181, 1.476056], [1.616192, 3.938802, 1.476056], [4.237931, 4.035164, 1.476056], [-1.259301, 8.010101, 1.476056], [1.362438, 8.106463, 1.476056], [-1.347566, 11.997084, 1.476056], [3.032682, 4.09539, 0.0], [-0.054052, 7.949875, 0.0], [1.375633, 1.927242, 1.476056], [1.602998, 10.118023, 1.476056], [4.383867, 1.084074, 0.0], [-1.405236, 10.961191, 0.0], [0.024449, 4.938559, 1.476056], [2.954182, 7.106706, 1.476056]]}, "structure_after_relaxing_A": {"symbols": ["O", "O", "O", "O", "O", "O", "O", "O", "O", "O", "O", "O", "Al", "Al", "Al", "Ga", "Ga", "Ga", "Ga", "Ga"], "cell": [[5.838, 0.0, 0.0], [-2.859369, 12.045265, 0.0], [0.0, 0.0, 2.9406]], "positions": [[0.235511, 1.975868, -0.0], [2.788943, 2.141095, 0.0], [0.075136, 6.007891, 0.0], [2.885725, 5.98864, -0.0], [0.145786, 9.901797, -0.0], [2.822203, 10.083708, 0.0], [4.32932, 0.059122, 1.4703], [1.619408, 3.908327, 1.4703], [4.184852, 4.063749, 1.4703], [-1.222466, 7.927477, 1.4703], [1.33482, 8.076292, 1.4703], [-1.329537, 12.08941, 1.4703], [2.99156, 4.107048, 0.0], [-0.037583, 7.900254, -0.0], [1.422855, 1.943523, 1.4703], [1.568611, 10.133006, 1.4703], [4.411543, 1.155137, 0.0], [-1.401276, 10.989836, 0.0], [0.001545, 4.910026, 1.4703], [2.95935, 7.090445, 1.4703]]}}, {"material": "β-Al₀.₂₅Ga₁.₇₅O₃", "is_an_ordered_model_of_an_alloy": true, "strains_along_the_cell_vectors_in_the_plane_percent": [0.92, 1.49], "principal_strains_in_the_plane_percent": [0.78, 1.84], "strain_along_the_growth_percent": -0.94, "mean_bonds_A": {"Al–O": 1.952, "Ga–O": 2.004, "Ga–O in tetrahedra": 1.851}, "electronic_permittivity_r2scan": 3.69, "share_of_exact_exchange": 0.271, "orbitals_of_the_edges_r2scan": {"valence": {"O 2p": 0.984, "Ga 4p": 0.006, "Ga 3d": 0.006}, "conduction": {"O 2s": 0.308, "O 2p": 0.026, "Al 3s": 0.04, "Ga 4s": 0.607, "Ga 4p": 0.018}}, "gap_eV": {"r²SCAN": 3.047, "HSE06": 4.183, "dielectric-dependent hybrid": 5.117, "that hybrid with spin–orbit coupling": 5.118}, "structure_before_relaxing_A": {"symbols": ["O", "O", "O", "O", "O", "O", "O", "O", "O", "O", "O", "O", "Al", "Ga", "Ga", "Ga", "Ga", "Ga", "Ga", "Ga"], "cell": [[5.838, 0.0, 0.0], [-2.859369, 12.045265, 0.0], [0.0, 0.0, 2.999529]], "positions": [[0.170384, 1.987469, 0.0], [2.792123, 2.083831, 0.0], [0.082119, 5.974451, 0.0], [2.896512, 6.070814, 0.0], [0.186507, 9.961434, 0.0], [2.808247, 10.057796, 0.0], [4.326197, 0.048181, 1.499764], [1.616192, 3.938802, 1.499764], [4.237931, 4.035164, 1.499764], [-1.259301, 8.010101, 1.499764], [1.362438, 8.106463, 1.499764], [-1.347566, 11.997084, 1.499764], [3.032682, 4.09539, 0.0], [-0.054052, 7.949875, 0.0], [1.375633, 1.927242, 1.499764], [1.602998, 10.118023, 1.499764], [4.383867, 1.084074, 0.0], [-1.405236, 10.961191, 0.0], [0.024449, 4.938559, 1.499764], [2.954182, 7.106706, 1.499764]]}, "structure_after_relaxing_A": {"symbols": ["O", "O", "O", "O", "O", "O", "O", "O", "O", "O", "O", "O", "Al", "Ga", "Ga", "Ga", "Ga", "Ga", "Ga", "Ga"], "cell": [[5.838, 0.0, 0.0], [-2.859369, 12.045265, 0.0], [0.0, 0.0, 2.994435]], "positions": [[0.177494, 2.003612, 0.0], [2.827312, 2.160506, 0.0], [0.071973, 5.954381, -0.0], [2.891693, 5.9919, -0.0], [0.175707, 9.945737, -0.0], [2.815021, 10.093397, 0.0], [4.33086, 0.058413, 1.497218], [1.644421, 3.952487, 1.497218], [4.179885, 4.078532, 1.497218], [-1.277328, 7.957974, 1.497218], [1.374766, 8.095108, 1.497218], [-1.336313, 12.031837, 1.497218], [3.011043, 4.115033, 0.0], [-0.04418, 7.902692, -0.0], [1.412975, 1.939678, 1.497218], [1.587403, 10.135284, 1.497218], [4.394715, 1.120306, 0.0], [-1.401276, 10.966848, 0.0], [0.002867, 4.890533, 1.497218], [2.947267, 7.058391, 1.497218]]}}], "superlattice": {"thicknesses_A": {"β-Al₀.₂₅Ga₁.₇₅O₃": 10.5, "β-Al₀.₇₅Ga₁.₂₅O₃": 10.3}, "atoms_held": [2, 5, 9, 12, 16, 19, 22, 25, 29, 32, 36, 39, 44, 47, 50, 53, 58, 61, 64, 67, 71, 74, 78, 81, 85, 88, 93, 96, 100, 103, 107, 110, 113, 116, 121, 124, 127, 130, 135, 138], "structure_before_relaxing_A": {"symbols": ["O", "O", "O", "O", "O", "O", "O", "O", "O", "O", "O", "O", "O", "O", "O", "O", "O", "O", "O", "O", "O", "O", "O", "O", "O", "O", "O", "O", "O", "O", "O", "O", "O", "O", "O", "O", "O", "O", "O", "O", "O", "O", "Al", "Al", "Al", "Al", "Ga", "Ga", "Ga", "Ga", "Ga", "Ga", "Ga", "Ga", "Ga", "Ga", "Ga", "Ga", "Ga", "Ga", "Ga", "Ga", "Ga", "Ga", "Ga", "Ga", "Ga", "Ga", "Ga", "Ga", "O", "O", "O", "O", "O", "O", "O", "O", "O", "O", "O", "O", "O", "O", "O", "O", "O", "O", "O", "O", "O", "O", "O", "O", "O", "O", "O", "O", "O", "O", "O", "O", "O", "O", "O", "O", "O", "O", "O", "O", "O", "O", "Al", "Al", "Al", "Al", "Al", "Al", "Al", "Al", "Al", "Al", "Al", "Ga", "Ga", "Ga", "Ga", "Ga", "Ga", "Ga", "Ga", "Ga", "Ga", "Ga", "Ga", "Ga", "Ga", "Ga", "Ga", "Ga"], "cell": [[5.838, 0.0, 0.0], [-2.859369, 12.045265, 0.0], [0.0, 0.0, 20.772622]], "positions": [[0.177494, 2.003612, -0.0], [0.177494, 2.003612, 2.994435], [0.177494, 2.003612, 5.98887], [0.177494, 2.003612, 8.983305], [2.827312, 2.160506, 2.994435], [2.827312, 2.160506, 5.98887], [2.827312, 2.160506, 8.983305], [0.071973, 5.954381, -0.0], [0.071973, 5.954381, 2.994435], [0.071973, 5.954381, 5.98887], [0.071973, 5.954381, 8.983305], [2.891693, 5.9919, 2.994435], [2.891693, 5.9919, 5.98887], [2.891693, 5.9919, 8.983305], [0.175707, 9.945737, -0.0], [0.175707, 9.945737, 2.994435], [0.175707, 9.945737, 5.98887], [0.175707, 9.945737, 8.983305], [2.815021, 10.093397, 2.994435], [2.815021, 10.093397, 5.98887], [2.815021, 10.093397, 8.983305], [4.33086, 0.058413, 1.497218], [4.33086, 0.058413, 4.491653], [4.33086, 0.058413, 7.486088], [1.644421, 3.952487, 1.497218], [1.644421, 3.952487, 4.491653], [1.644421, 3.952487, 7.486088], [1.644421, 3.952487, 10.480523], [4.179885, 4.078532, 1.497218], [4.179885, 4.078532, 4.491653], [4.179885, 4.078532, 7.486088], [-1.277328, 7.957974, 1.497218], [-1.277328, 7.957974, 4.491653], [-1.277328, 7.957974, 7.486088], [-1.277328, 7.957974, 10.480523], [1.374766, 8.095108, 1.497218], [1.374766, 8.095108, 4.491653], [1.374766, 8.095108, 7.486088], [-1.336313, 12.031837, 1.497218], [-1.336313, 12.031837, 4.491653], [-1.336313, 12.031837, 7.486088], [-1.336313, 12.031837, 10.480523], [3.011043, 4.115033, -0.0], [3.011043, 4.115033, 2.994435], [3.011043, 4.115033, 5.98887], [3.011043, 4.115033, 8.983305], [-0.04418, 7.902692, 2.994435], [-0.04418, 7.902692, 5.98887], [-0.04418, 7.902692, 8.983305], [1.412975, 1.939678, 1.497218], [1.412975, 1.939678, 4.491653], [1.412975, 1.939678, 7.486088], [1.587403, 10.135284, 1.497218], [1.587403, 10.135284, 4.491653], [1.587403, 10.135284, 7.486088], [1.587403, 10.135284, 10.480523], [4.394715, 1.120306, -0.0], [4.394715, 1.120306, 2.994435], [4.394715, 1.120306, 5.98887], [4.394715, 1.120306, 8.983305], [-1.401276, 10.966848, 2.994435], [-1.401276, 10.966848, 5.98887], [-1.401276, 10.966848, 8.983305], [0.002867, 4.890533, 1.497218], [0.002867, 4.890533, 4.491653], [0.002867, 4.890533, 7.486088], [2.947267, 7.058391, 1.497218], [2.947267, 7.058391, 4.491653], [2.947267, 7.058391, 7.486088], [2.947267, 7.058391, 10.480523], [0.235511, 1.975868, 11.950822], [0.235511, 1.975868, 14.891422], [0.235511, 1.975868, 17.832022], [2.788943, 2.141095, 11.950822], [2.788943, 2.141095, 14.891422], [2.788943, 2.141095, 17.832022], [2.788943, 2.141095, 0.0], [0.075136, 6.007891, 11.950822], [0.075136, 6.007891, 14.891422], [0.075136, 6.007891, 17.832022], [2.885725, 5.98864, 11.950822], [2.885725, 5.98864, 14.891422], [2.885725, 5.98864, 17.832022], [2.885725, 5.98864, 0.0], [0.145786, 9.901797, 11.950822], [0.145786, 9.901797, 14.891422], [0.145786, 9.901797, 17.832022], [2.822203, 10.083708, 11.950822], [2.822203, 10.083708, 14.891422], [2.822203, 10.083708, 17.832022], [2.822203, 10.083708, 0.0], [4.32932, 0.059122, 10.480523], [4.32932, 0.059122, 13.421122], [4.32932, 0.059122, 16.361722], [4.32932, 0.059122, 19.302323], [1.619408, 3.908327, 13.421122], [1.619408, 3.908327, 16.361722], [1.619408, 3.908327, 19.302323], [4.184852, 4.063749, 10.480523], [4.184852, 4.063749, 13.421122], [4.184852, 4.063749, 16.361722], [4.184852, 4.063749, 19.302323], [-1.222466, 7.927477, 13.421122], [-1.222466, 7.927477, 16.361722], [-1.222466, 7.927477, 19.302323], [1.33482, 8.076292, 10.480523], [1.33482, 8.076292, 13.421122], [1.33482, 8.076292, 16.361722], [1.33482, 8.076292, 19.302323], [1.529832, 0.044145, 13.421122], [1.529832, 0.044145, 16.361722], [1.529832, 0.044145, 19.302323], [2.99156, 4.107048, 11.950822], [2.99156, 4.107048, 14.891422], [2.99156, 4.107048, 17.832022], [-0.037583, 7.900254, 11.950822], [-0.037583, 7.900254, 14.891422], [-0.037583, 7.900254, 17.832022], [-0.037583, 7.900254, 0.0], [1.422855, 1.943523, 10.480523], [1.422855, 1.943523, 13.421122], [1.422855, 1.943523, 16.361722], [1.422855, 1.943523, 19.302323], [1.568611, 10.133006, 13.421122], [1.568611, 10.133006, 16.361722], [1.568611, 10.133006, 19.302323], [4.411543, 1.155137, 11.950822], [4.411543, 1.155137, 14.891422], [4.411543, 1.155137, 17.832022], [-1.401276, 10.989836, 11.950822], [-1.401276, 10.989836, 14.891422], [-1.401276, 10.989836, 17.832022], [-1.401276, 10.989836, 0.0], [0.001545, 4.910026, 10.480523], [0.001545, 4.910026, 13.421122], [0.001545, 4.910026, 16.361722], [0.001545, 4.910026, 19.302323], [2.95935, 7.090445, 13.421122], [2.95935, 7.090445, 16.361722], [2.95935, 7.090445, 19.302323]]}, "structure_after_relaxing_A": {"symbols": ["O", "O", "O", "O", "O", "O", "O", "O", "O", "O", "O", "O", "O", "O", "O", "O", "O", "O", "O", "O", "O", "O", "O", "O", "O", "O", "O", "O", "O", "O", "O", "O", "O", "O", "O", "O", "O", "O", "O", "O", "O", "O", "Al", "Al", "Al", "Al", "Ga", "Ga", "Ga", "Ga", "Ga", "Ga", "Ga", "Ga", "Ga", "Ga", "Ga", "Ga", "Ga", "Ga", "Ga", "Ga", "Ga", "Ga", "Ga", "Ga", "Ga", "Ga", "Ga", "Ga", "O", "O", "O", "O", "O", "O", "O", "O", "O", "O", "O", "O", "O", "O", "O", "O", "O", "O", "O", "O", "O", "O", "O", "O", "O", "O", "O", "O", "O", "O", "O", "O", "O", "O", "O", "O", "O", "O", "O", "O", "O", "O", "Al", "Al", "Al", "Al", "Al", "Al", "Al", "Al", "Al", "Al", "Al", "Ga", "Ga", "Ga", "Ga", "Ga", "Ga", "Ga", "Ga", "Ga", "Ga", "Ga", "Ga", "Ga", "Ga", "Ga", "Ga", "Ga"], "cell": [[5.838, 0.0, 0.0], [-2.859369, 12.045265, 0.0], [0.0, 0.0, 20.772622]], "positions": [[0.207023, 1.985918, -0.041534], [0.177034, 2.004231, 2.990673], [0.177494, 2.003612, 5.98887], [0.209632, 1.987836, 9.036392], [2.826025, 2.163903, 2.990901], [2.827312, 2.160506, 5.98887], [2.810289, 2.151951, 9.024034], [0.078727, 6.006719, 0.019686], [0.072503, 5.960252, 3.001296], [0.071973, 5.954381, 5.98887], [0.071357, 5.954057, 8.972655], [2.898838, 6.001044, 2.98938], [2.891693, 5.9919, 5.98887], [2.889063, 5.99309, 8.981573], [0.150633, 9.899434, 0.011355], [0.172918, 9.940723, 2.993394], [0.175707, 9.945737, 5.98887], [0.171634, 9.950713, 8.981102], [2.81403, 10.080593, 2.994421], [2.815021, 10.093397, 5.98887], [2.823175, 10.092036, 8.979341], [4.331013, 0.06117, 1.500334], [4.33086, 0.058413, 4.491653], [4.338734, 0.067946, 7.49088], [1.640671, 3.95557, 1.498887], [1.644421, 3.952487, 4.491653], [1.641887, 3.947471, 7.48821], [1.622012, 3.906424, 10.47071], [4.186686, 4.076073, 1.499666], [4.179885, 4.078532, 4.491653], [4.178392, 4.067057, 7.487328], [-1.245781, 7.940897, 1.443772], [-1.277328, 7.957974, 4.491653], [-1.277889, 7.957707, 7.490636], [-1.249744, 7.939448, 10.52242], [1.357669, 8.087382, 1.454347], [1.374766, 8.095108, 4.491653], [1.373628, 8.099004, 7.490959], [-1.336208, 12.031085, 1.508819], [-1.336313, 12.031837, 4.491653], [-1.3353, 12.037653, 7.478681], [-1.32872, 12.087323, 10.459565], [3.004376, 4.113946, 0.014302], [3.011488, 4.11774, 2.994193], [3.011043, 4.115033, 5.98887], [3.001579, 4.109198, 8.980702], [-0.050858, 7.90366, 2.980207], [-0.04418, 7.902692, 5.98887], [-0.050568, 7.904056, 8.995862], [1.407082, 1.940683, 1.485814], [1.412975, 1.939678, 4.491653], [1.406576, 1.939943, 7.499526], [1.578736, 10.131895, 1.501468], [1.587403, 10.135284, 4.491653], [1.588534, 10.138241, 7.486035], [1.581316, 10.136083, 10.464892], [4.403176, 1.136673, 0.010465], [4.39234, 1.123992, 2.996787], [4.394715, 1.120306, 5.98887], [4.404151, 1.138022, 8.985241], [-1.405939, 10.964135, 2.99907], [-1.401276, 10.966848, 5.98887], [-1.400654, 10.988847, 8.983971], [0.003379, 4.911427, 1.496869], [0.002867, 4.890533, 4.491653], [-0.001345, 4.88844, 7.481839], [2.95509, 7.075401, 1.494117], [2.947267, 7.058391, 4.491653], [2.944531, 7.060822, 7.484905], [2.953168, 7.073267, 10.471508], [0.240075, 1.96965, 11.948694], [0.235511, 1.975868, 14.891422], [0.237377, 1.968793, 17.828497], [2.791989, 2.138106, 11.945669], [2.788943, 2.141095, 14.891422], [2.791053, 2.140925, 17.83202], [2.808997, 2.152125, -0.02802], [0.076556, 6.004282, 11.937069], [0.075136, 6.007891, 14.891422], [0.078059, 6.006915, 17.835507], [2.880706, 5.982162, 11.947321], [2.885725, 5.98864, 14.891422], [2.884434, 5.992854, 17.835433], [2.887415, 5.989699, 0.012523], [0.148518, 9.90509, 11.946745], [0.145786, 9.901797, 14.891422], [0.14525, 9.89978, 17.835925], [2.822798, 10.098699, 11.944239], [2.822203, 10.083708, 14.891422], [2.821336, 10.086234, 17.837265], [2.813625, 10.092171, 0.014703], [4.32974, 0.0572, 10.46684], [4.32865, 0.062583, 13.417403], [4.32932, 0.059122, 16.361722], [4.323649, 0.051138, 19.306225], [1.61911, 3.905755, 13.416919], [1.619408, 3.908327, 16.361722], [1.621095, 3.911345, 19.305471], [4.17748, 4.07409, 10.466868], [4.18493, 4.065405, 13.416298], [4.184852, 4.063749, 16.361722], [4.185378, 4.079302, 19.308691], [-1.221262, 7.921758, 13.425164], [-1.222466, 7.927477, 16.361722], [-1.217589, 7.922876, 19.303597], [1.35542, 8.087545, 10.51153], [1.33637, 8.075844, 13.42251], [1.33482, 8.076292, 16.361722], [1.337921, 8.073428, 19.305678], [1.533549, 0.042929, 13.417311], [1.529832, 0.044145, 16.361722], [1.530982, 0.039632, 19.316632], [2.990974, 4.104393, 11.942035], [2.99156, 4.107048, 14.891422], [2.992859, 4.111469, 17.837009], [-0.031831, 7.902154, 11.962391], [-0.037583, 7.900254, 14.891422], [-0.036147, 7.898667, 17.82978], [-0.030992, 7.900026, -0.003864], [1.42821, 1.943861, 10.483004], [1.423961, 1.942006, 13.422649], [1.422855, 1.943523, 16.361722], [1.428479, 1.945831, 19.292211], [1.569672, 10.136556, 13.415774], [1.568611, 10.133006, 16.361722], [1.567777, 10.129564, 19.311295], [4.415283, 1.150355, 11.940652], [4.411543, 1.155137, 14.891422], [4.412483, 1.150516, 17.836663], [-1.395149, 10.994585, 11.939974], [-1.401276, 10.989836, 14.891422], [-1.400312, 10.992358, 17.837693], [-1.400205, 10.972375, 0.010532], [0.00201, 4.894678, 10.46912], [0.002629, 4.912602, 13.415431], [0.001545, 4.910026, 16.361722], [0.006901, 4.914502, 19.31291], [2.960102, 7.086299, 13.417149], [2.95935, 7.090445, 16.361722], [2.963709, 7.087494, 19.311201]]}}, "run_times": ["r²SCAN relaxation of a strained layer in the DFT code, 2 runs (20 atoms): 27 to 38 s each on 16 vCPUs (AMD EPYC).", "r²SCAN bands and permittivity of a strained layer in the DFT code, 2 runs (20 atoms): 79 to 145 s each on 16 vCPUs (AMD EPYC, Intel Xeon).", "r²SCAN, HSE06, dielectric-dependent hybrid and spin–orbit levels of a strained layer in the DFT code, 2 runs (20 atoms): 65 to 88 s each on 16 vCPUs (AMD EPYC).", "r²SCAN relaxation of the superlattice (140 atoms): 90 s on 16 vCPUs (AMD EPYC)."]}